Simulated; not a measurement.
{"property": "adsorption energy", "adsorbate": "H", "adsorbate_name": "hydrogen atom", "adsorbate_formula": "H", "surface": "W(110), with half a layer of O in threefold hollows (2×1)", "series": ["Adsorption of single atoms on W(110), with half a layer of O in threefold hollows (2×1), changing the element", "Adsorption of H on metals with adsorbed O, changing the metal, with its usual cover of O"], "definition": "The energy of the slab with one adsorbate, less those of the relaxed clean slab and the free adsorbate, so that a negative one means binding. It has no zero-point, thermal or spin–orbit term.", "method": "Plane-wave PAW DFT, with a dipole correction and Gaussian smearing of 0.2 eV, extrapolated to none. r²SCAN+rVV10 relaxed the slabs at a cutoff of 570 eV with a Γ-centred 3×3 mesh. rev-vdW-DF2, vdW-DF2 and RPBE each relaxed the lowest structure and its references again, with no search of its own (so a looser form may be lower in it) and with the slab scaled to its own lattice, at 510 eV (570 for vdW-DF2). The free adsorbate is in a box, at Γ with 0.01 eV of smearing. The DFT code's cutoffs are the middle of a smooth edge, and its single points have its search for lower electronic states. The slab's runs have no spin, and that with the adsorbate was tested for a magnetic state.", "slab": "The slab was cut from the bulk crystal, with 4 atomic layers. The lowest 2 are held at the bulk's places. Its cell has 64 W and 8 O, and one adsorbate on one side, which is 0.88 per nm².", "search": "The learned potential PET-MAD with D3 and another learned potential proposed poses from 128 starts and 8 further moves. DFT took a few steps in 8 trials, and went on to relax 2. The search didn't look for reactions with the surface or for sites beneath it, which may lie lower. Starts were put in contact, so a barrier may lie between the gas and a structure here.", "known_errors": "This sort of face wasn't checked against measurements. On others r²SCAN+rVV10 mostly bound small adsorbates too strongly, with mean errors of 23% for atoms, radicals and CO on bare metals, 31% for other molecules there and 41% on bare conducting compounds. Against the RPA on its own structures, on Cu, Ru, Mo and TiN, r²SCAN+rVV10 bound molecules more strongly by 0.42 eV on average (44%, in 38 cases), and atoms and radicals by 0.45 eV (12%, in 17). rev-vdW-DF2 did so by 21% and 13%. In 70 random cases, two searches that were at least as thorough as this one differed by over 0.05 eV in five (by up to 1.2 eV, or about 50%), and in a sixth only one of them found a minimum with the molecule whole. So a lower structure is missed in a few per cent or more. In 25 cases, 1.3 to 2 times the area moved the energy by 0.02 eV on average (1%), and 0.19 at most. On ten metallic faces two more held layers moved CO's and O's energies by 0.06 eV on average (2%), and by 0.13 at most.", "adsorption_energy_eV": {"r²SCAN+rVV10": -2.88, "rev-vdW-DF2": -2.88, "vdW-DF2": -2.64, "RPBE": -2.63}, "agreement": "The 4 functionals agree on the sign. They span 0.25 eV, or 9% of r²SCAN+rVV10's value.", "the_same_from_half_of_H2_eV": {"r²SCAN+rVV10": -0.54, "rev-vdW-DF2": -0.45, "vdW-DF2": -0.19, "RPBE": -0.34}, "in_r²SCAN+rVV10": {"geometry": {"about": "A bond here is a distance within 0.4 Å of the sum of two covalent radii, or 0.3 Å with H.", "binding": "It is bonded to 3 W of the surface, in a hollow with no atom of the next layer beneath it.", "bonds_to_the_surface": {"adsorbate H to surface W (which had 1 O among its neighbours)": {"ang": [1.86, 2.1], "bond_index_ICOBI": [0.33, 0.17]}, "adsorbate H to surface W (which had 2 O among its neighbours)": {"ang": [2.1], "bond_index_ICOBI": [0.17]}}, "height_of_its_lowest_H_over_the_outermost_O_ang": -0.03, "largest_move_in_the_slab_but_for_H_ang": {"O": 0.04}, "shortest_distance_to_its_periodic_images_ang": 10.95}, "parts_of_the_energy_eV": {"straining_the_slab": 0.04, "joining_the_two_in_those_shapes": -2.92}, "rVV10's_term_within_the_whole_eV": -0.05, "bader_charges_e": {"net_on_the_adsorbate's_atoms": -0.43, "at_its_closest_bonds_before_and_after": {"surface W (which had 1 O among its neighbours)": [0.38, 0.57], "surface W (which had 2 O among its neighbours)": [0.64, 0.76]}}, "work_function_clean_and_covered_eV": [5.13, 5.16], "d_band_centre_of_the_clean_site_from_the_fermi_level_eV": {"W": -0.18}, "moments_muB": {"free_adsorbate": 1.0, "clean_slab": 0.0, "slab_with_the_adsorbate": 0.0, "of_which_on_the_adsorbate_by_hirshfeld": 0.0}, "vibrations": {"about": "Harmonic and unscaled. The slab is fixed. Modes against the surface are rough, and those under 100 cm⁻¹ aren't listed.", "adsorbed_per_cm": [1400, 825, 525], "change_of_zero_point_energy_on_adsorption_eV": 0.17}, "other_relaxed_structures": [{"binding": "It is bonded to 2 W of the surface.", "closest_bonds": ["adsorbate H to surface W (which had 1 O among its neighbours), 1.85 Å", "adsorbate H to surface W (which had 2 O among its neighbours), 1.93 Å"], "energy_from_the_same_zero_eV": -2.87}], "structure": {"about": "In Å, from the slab's nearest atom, with z along the outward normal.", "cell_ang": [[10.951, 0.0, 0.0], [-3.65, 10.325, 0.0], [0.0, 0.0, 25.0]], "adsorbate": ["H -1.17 0.88 1.14"], "nearest_atoms_of_the_slab": ["W 0.00 0.00 0.00", "W -0.93 2.62 -0.02", "W -2.66 -0.10 0.02", "O 1.47 0.83 1.18", "O -4.04 0.85 1.18", "O 0.54 3.43 1.18", "W -3.56 2.50 0.02", "O -3.13 -1.77 1.18", "W -1.75 1.23 -2.22", "W 1.93 2.49 0.03", "W -1.71 -2.67 0.04"]}}, "as_the_other_functionals_relaxed_it": {"rev-vdW-DF2": {"lattice_longer_by_percent": 0.3, "bond_from_its_H_to_W_ang": 1.87}, "vdW-DF2": {"lattice_longer_by_percent": 2.7, "binding": "It is bonded to 2 W of the surface.", "bond_from_its_H_to_W_ang": 1.88}, "RPBE": {"lattice_longer_by_percent": 1.1, "bond_from_its_H_to_W_ang": 1.87}}, "orbital_levels_from_the_vacuum_eV": {"about": "An empty level within 1.2 eV of the vacuum is left out.", "r²SCAN+rVV10": {"free_adsorbate": {"highest_filled": -7.98}}}, "runs_below": "They are those on the slab with its adsorbate, and any that ran out of memory. The references' had like inputs, and are left out with their warnings. The first steps were stopped after six on purpose, which the DFT code can call a failure.", "run_times": ["relaxations with a learned potential, and not DFT (73 atoms): 3 s on one shared H100.", "search for poses with the learned potential PET-MAD-S 1.6.0 and D3 (73 atoms): 255 s on 16 vCPUs (AMD EPYC).", "r²SCAN+rVV10 first steps from several poses in the DFT code, 2 runs (73 atoms): 837 to 1,844 s each on 8 vCPUs (AMD EPYC).", "r²SCAN+rVV10 forces at displaced structures, for vibrations, in the DFT code (73 atoms): 1,031 s on 8 vCPUs (AMD EPYC).", "r²SCAN+rVV10 single point (73 atoms): 948 s on 16 vCPUs (AMD EPYC).", "r²SCAN+rVV10 single point (73 atoms): 341 s on 8 vCPUs (AMD EPYC).", "run in the DFT code that needed more memory: 485 s on 8 vCPUs (AMD EPYC).", "rev-vdW-DF2 relaxation (73 atoms): 186 s on 8 vCPUs (AMD EPYC).", "rev-vdW-DF2 single point (73 atoms): 68 s on 8 vCPUs (AMD EPYC).", "vdW-DF2 relaxation (73 atoms): 424 s on 8 vCPUs (AMD EPYC).", "vdW-DF2 single point (73 atoms): 116 s on 8 vCPUs (AMD EPYC).", "RPBE relaxation (73 atoms): 141 s on 8 vCPUs (AMD EPYC).", "RPBE single point (73 atoms): 83 s on 8 vCPUs (AMD EPYC)."]}